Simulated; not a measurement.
{"formula": "CaAg(SO4)2", "space_group": "P-1", "property": "effective masses", "method": {"name": "r²SCAN without spin–orbit coupling or phonons, as the bare bands' conductivity masses, averaged over each edge's carriers at 300 K", "program": "The DFT code and BoltzTraP2 26.3.1"}, "notes": ["A carrier's mass is the harmonic mean over directions.", "The distance to the next band is the least at one k-point, among the states within 0.1 eV of the edge.", "The moments are held in their order, which a real crystal may have lost at 300 K. Another order, even of nearly the same energy, can halve or double a heavy mass.", "Values are capped at 50 mₑ. A heavier mass is only rough, and the interpolation's noise can make it far too light.", "The remaining notes are on the crystal's structure and ground state.", "r²SCAN can choose the wrong magnetic order, or give one to a crystal that really has none."], "caution": "Some of these results are doubtful; see the notes after them.", "structure": {"cell": {"a": 5.144, "b": 5.374, "c": 6.623, "alpha": 77.95, "beta": 69.29, "gamma": 68.61}, "sites": [["Ag", "1a", 0, 0, 0], ["Ca", "1g", 0, 0.5, 0.5], ["S", "2i", 0.4022, 0.871, 0.3057], ["O", "2i", 0.2674, 0.2357, 0.7689], ["O", "2i", 0.2905, 0.7503, 0.1799], ["O", "2i", 0.2971, 0.7714, 0.5326], ["O", "2i", 0.3071, 0.162, 0.2645]], "relaxed_in": "r²SCAN", "starting_structure": "a calculated one from the Alexandria database"}, "values": {"electron_mass_mₑ": 8.2, "electron_masses_by_direction_mₑ": {"at 5° from a": 3.1, "at 6° from the normal to the ab plane": 26, "at 8° from the normal to the ac plane": "over 50"}, "electron_density_of_states_mass_mₑ": 13, "effective_density_of_conduction_states_at_300_K_per_cm3": 1.1e+21, "distance_to_the_next_conduction_band_of_its_spin_eV": 4.27, "hole_mass_mₑ": 13, "hole_masses_by_direction_mₑ": {"at 7° from the normal to the ab plane": 9.1, "at 7° from a": 12, "at 10° from the normal to the ac plane": 36}, "hole_density_of_states_mass_mₑ": 12, "effective_density_of_valence_states_at_300_K_per_cm3": 1e+21, "distance_to_the_next_valence_band_of_its_spin_eV": 0.45}, "ground_state": {"method": "r²SCAN", "program": "dft", "energy_above_hull_meV_per_atom": 36, "magnetic_order": "antiferromagnetic", "kind_of_order_is_decided_in_this_method": false}, "notes_on_the_results": {"notes": ["Electrons: 3.15 mₑ at 5° from a, 26.5 at 6° from the normal to the ab plane and 110 at 8° from the normal to the ac plane, with a harmonic mean of 8.23. Their density-of-states mass, with all bands and valleys, is 12.8 mₑ. At the edge's own wavevector, the next band of its spin lies 5.83 eV higher. Among the states within 0.1 eV of the edge, that vertical distance falls to about 4.27 eV.", "The gap of these bands, 0.83 eV, is well under HSE06's, 2.13, so their edges may be other states than the real ones, or have other shapes.", "The magnetic cell is twice as large as the crystal's primitive cell. That folds the bands, so the next band can be the same one, brought from another wavevector.", "The remaining notes are on the crystal's structure and ground state.", "The crystal's relaxation began in space group P-3m1 with 12 atoms in the primitive cell, and didn't keep that symmetry.", "The magnetic order is undecided, since the states that were compared may fill their orbitals differently.", "Against the structure on which the magnetic orders were first compared, the lowest one's relaxation strains the crystal by up to 6.4% and shifts atoms by up to 0.27 Å.", "Without a U, the gap in r²SCAN of a compound with moments on an open d shell can be several times too narrow."], "on_the_method": {"known_error": "We have no test on magnets or on bands as narrow as its electrons' and holes', whose masses depend strongly on the functional, and whose real carriers often hop as small polarons."}}, "run_times": {"this_property": ["r²SCAN single point with band energies, 5 runs (24 atoms, 144 k-points, spin-polarised): from 28 s (bands at 1 k-point) to 70 s (bands at 320 k-points) on 16 vCPUs (AMD EPYC), summing to 4.0 min.", "BoltzTraP2, band interpolation and Boltzmann transport (24 atoms, 4 bands, 359 irreducible k-points): 4 s on 4 vCPUs (AMD EPYC).", "Together these used 65 vCPU-minutes."]}}